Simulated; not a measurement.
{"formula": "FeNi5Al4", "space_group": "P4/mmm", "property": "magnetic ground state among collinear orders", "method": {"name": "r²SCAN", "program": "dft", "known_error": "On metals of V to Ni other than oxides and halides in our tests, it told rightly whether a magnet has a net moment or is an antiferromagnet in 82 of 96, made strong magnets' net moments 14% too large on average, and gave moments to 13 of 22 that have no magnetic order. Its competing phases and elements may have used any of our builds. Put on one zero, their energies agreed within 0.13 meV per atom in nine of ten, but about one magnetic run in fifty ended in another state."}, "notes": ["The moments are spins alone, and a site's is that within a sphere whose radius is about 0.4 of its atom's shortest bond.", "A label such as Ni2 counts that element's sites, in the structure's order.", "Moments that are too large can reverse the polarisation's sign, as they do in iron.", "r²SCAN puts the magnetic metals Cr, Fe and Co too low in energy beside many of their compounds, so one that has been made can seem unstable, most of all where that element is among its competing phases.", "In our tests r²SCAN made most magnetic metals' net moments too large, a few by over half. A weak moment can be several times too large, and even a large one may not be real."], "caution": "Some of these results are doubtful; see the notes after them.", "values": {"magnetic_order": "ferromagnetic", "kind_of_order_is_decided_in_this_method": false, "net_moment_μB_per_formula_unit": 3.89, "magnetisation_T": 0.39, "site_moments_μB": {"Fe": 3.16, "Ni2": 0.45}, "spin_polarisation_at_fermi_level_percent": -29, "list_of_orders": [{"order": "parallel spins", "energy_meV_per_magnetic_atom": 0}, {"order": "spins opposed in none of the Fe–Fe pairs at 2.87 Å, none at 4.05 Å and all at 14.24 Å", "energy_meV_per_magnetic_atom": 13.9}, {"order": "spins opposed in 1/4 of the Fe–Fe pairs at 2.87 Å, half at 4.05 Å and all at 14.24 Å", "energy_meV_per_magnetic_atom": 73}, {"order": "spins opposed in 1/4 of the Fe–Fe pairs at 2.87 Å, half at 4.05 Å and none at 14.24 Å", "energy_meV_per_magnetic_atom": 75}, {"order": "spins opposed in all of the Fe–Fe pairs at 2.87 Å, none at 4.05 Å and none at 14.24 Å", "energy_meV_per_magnetic_atom": 130}]}, "structure": {"cell": {"a": 2.858, "c": 14.325}, "sites": [["Fe", "1a", 0, 0, 0], ["Ni", "1d", 0.5, 0.5, 0.5], ["Ni", "2h", 0.5, 0.5, 0.0985], ["Ni", "2h", 0.5, 0.5, 0.2997], ["Al", "2g", 0, 0, 0.199], ["Al", "2g", 0, 0, 0.3997]], "relaxed_in": "r²SCAN", "starting_structure": "a calculated one from the Alexandria database"}, "ground_state": {"method": "r²SCAN", "program": "dft", "energy_above_hull_meV_per_atom": 32}, "notes_on_the_results": {"notes": ["By their coarse meshes of k-points, the list's energies can be several meV off.", "The polarisation is averaged over about 0.1 eV, and is negative since it favours the minority spin.", "The magnetic order is undecided, since the lowest states are too close to rank with confidence. One of them has opposed spins and no net moment, and the values are for another.", "No state is clearly lower than this one, of those found from 11 collinear starts. The list's distances and energies, per Fe, are from rougher runs with fewer k-points, on the structure relaxed from parallel spins. With the two compared states relaxed and with the full k-points, the best other state lies 0.1 meV per Fe lower. That is so slight that parallel spins are shown by convention. The list leaves out further states, from +121 up."]}}